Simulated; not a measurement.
{"formula": "TbCd3", "space_group": "P6_3/mmc", "property": "electric field gradients and quadrupole couplings", "method": {"name": "r²SCAN", "program": "our DFT code", "known_error": "In our tests on 74 crystals, 83 quadrupole couplings of various elements lay typically 10% from the measured ones, and within 25% four times in five, though small ones can be far off."}, "notes": ["The gradients are for atoms at rest. Vzz is the tensor's principal value of largest size.", "In our tests on five metals of lanthanides with 4f in the core, each relaxed in both codes, our DFT code's and VASP's gradients at atoms other than the lanthanide and Pt differed by up to a quarter, and small ones and their asymmetries by more.", "The remaining notes are on the crystal's structure and ground state.", "Tb is calculated as trivalent, with its 4f electrons held in the core, so their moment and levels are left out. Its PAW file is pslibrary's, regenerated with an added f projector that was set by agreement with VASP."], "caution": "Some of these results are doubtful; see the notes after them.", "structure": {"cell": {"a": 6.595, "c": 4.922}, "sites": [["Tb", "2c", "1/3", "2/3", 0.25], ["Cd", "6h", 0.8388, 0.6776, 0.25]], "relaxed_in": "r²SCAN", "starting_structure": "a measured one from the Crystallography Open Database"}, "values": {"sites": {"Tb": {"Vzz_1e21_V_per_m2": null}, "Cd": {"Vzz_1e21_V_per_m2": -6.14, "asymmetry": 0.96, "Vzz_axis": "at right angles to c (towards a neighbouring Tb)"}}}, "ground_state": {"method": "r²SCAN", "program": "our DFT code", "energy_above_hull_meV_per_atom": 0, "magnetic_order_without_4f_moments": "none"}, "notes_on_the_results": {"notes": ["In 10²¹ V/m², Vzz comes out as +5.5 (asymmetry 0.00) at Tb. That isn't given as a value, since the 4f electrons are frozen as a round shell, which leaves out their own gradient.", "Where the asymmetry is near 1, Vzz's sign and axis say little."]}, "run_times": {"this_property": ["Our DFT code, r²SCAN single point with electric field gradients (8 atoms, 2,873 k-points): 17 s on 16 vCPUs (AMD EPYC).", "Our DFT code, r²SCAN single point with electric field gradients (8 atoms, 1,300 k-points): 22 s on 4 vCPUs (AMD EPYC).", "Together these used 6.0 vCPU-minutes."]}}